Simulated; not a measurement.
{"property": "XPS core-level shifts at a defect", "host": "zinc-blende GaP", "formula": "GaP", "space_group": "F-43m", "defect": "N on a site of P next to an interstitial H", "symbol": "N_P–H_i(+1)", "charge": 1, "series": ["Core-level shifts of N in zinc-blende GaP", "Core-level shifts of the host's atoms around a guest on a site of P next to an interstitial H in zinc-blende GaP"], "method": "Every value is calculated by DFT, and not measured, in the plane-wave PAW program VASP 6.6.1. The cell has 216 sites, on a lattice from r²SCAN in our DFT code, with one mean-value k-point, a cutoff of 410 eV, a finer grid for the density than usual and the PAW files Ga_GW, H, N and P_GW. The Ga that gets a hole has Ga_d_GW instead, whose d shell is in the valence, both with the hole and without, but not in the relaxation or the table of atoms. The start is the lowest state of this charge in an earlier search of many sites, shapes and spins, in r²SCAN and HSE06. Its relaxation is in the meta-GGA r²SCAN, as a closed shell. That state's bonds, charges and core levels are used to choose at most three atoms, within 5.5 Å of the defect. On that structure, r²SCAN, the screened hybrid HSE06 and the GGA PBEsol give each one's binding energy as the difference of two total energies (ΔSCF), without and with a whole core hole. Its electron leaves the cell, the valence electrons relax, and the atoms and the other core electrons are held. The hole has no spin, and there is no spin–orbit coupling. Such an energy holds a constant of the PAW file, so only its shift is given, from a reference in the same supercell. Our own code aligns each cell with the perfect one by its far atoms' core levels, and takes out the potential of a charged defect's images, as Kumagai and Oba's point charges (Phys. Rev. B 89, 195205) in the crystal's calculated static permittivity. Bader charges are from critic2, with the smooth valence density summed in the whole density's basins, so they can differ from all-electron ones. The warm-ups start from neutral atoms' density, which in a charged cell draws a harmless warning from VASP's mixer (BRMIX).", "definitions": "A positive shift is to a higher binding energy. It's that between two peaks of one sample, with one Fermi level, in the limit of few defects. A defect that moves the Fermi level also moves all the peaks together, which isn't counted. A charged defect's own potential is counted, with no screening by free carriers or by a nearby defect of the other sign. The initial-state part is from the Kohn–Sham core level in the ground state, and the screening part is the rest, which is negative where the electrons screen the hole better than at the reference. The final state is the one that an SCF with a closed shell reached, and there are no satellites, widths or intensities. Few atoms lie beside a dilute defect, so a shift doesn't show that its peak could be seen. A small v is a vacancy.", "lab_check": "This method missed its lab check, whose mark was a mean miss of 25%. On 36 shifts of a host's atom with one or two known bonds changed, r²SCAN's mean miss was 0.63 eV, or 56% of the measured shifts' mean size (59% in HSE06 and 52% in PBEsol). Of the 34 that were measured at 0.3 eV or more, it gave 33 the right sign and 1 almost no shift, but it gave the smaller shift of Si–H in silicon the wrong sign. All are lines of O, C, Si, Ge or As, so no metal's line was checked, and none was measured at a lone defect in a bulk crystal. They are of the same bond at a surface, at an interface or in a film, where its strain, screening and charge differ. Our shift was too large in 13 of the 14 where our defect was charged (mostly O–H), and too small in 15 of the 22 where it was neutral. On 6 shifts between two forms of a guest, mostly in heavily doped or implanted samples, r²SCAN's mean miss was 2.55 eV (89%), with every sign right. Most of that miss is from two shifts in SiO₂ between forms of opposite charge, which it made about 2.5 times too large.", "known_error": "In our tests in r²SCAN, a cell about twice as large moved 35 shifts at 16 charged defects by a mean 0.02 eV (1.5% of their mean size) and at most 0.08, and 12 shifts at 6 neutral ones by a mean 0.04 eV (6%) and at most 0.15, at a deep defect in silicon. A cutoff of 600 eV with harder PAW files for the light elements moved 20 shifts by a mean 0.01 eV (0.7%). Like atoms' core levels in the perfect cells differ by up to 0.04 eV, and mostly by under 0.01, so a shift of under 0.1 eV means little. Searching 61 defects again, with three times the random moves, found a lower state at 7 of their 183 stable charges (4%).", "notes": ["H has no core level.", "With one k-point, atoms that should be alike beside a deep defect in silicon can differ in their places and shifts, and the most shifted of them is the one given. This host has shown the same error.", "In our tests on a few gas molecules, the frozen core of this PAW file for P made P 2p shifts about 8% larger than all-electron ΔSCF's in PySCF."], "lines": [{"line": "N 1s", "atom": "N1", "which": "the defect's own N", "neighbours_in_r²SCAN": "1 H at 1.03 Å and 3 Ga at 2.06 Å", "Bader_charge_in_r²SCAN_e": -1.28, "against": "the line of N_P(0) in the same crystal", "shift_eV": {"r²SCAN": 0.9, "HSE06": 0.89, "PBEsol": 0.78}, "agreement_between_methods": "The three methods agree on the sign. They span 0.12 eV, or 14% of their mean size.", "parts_in_r²SCAN_eV": {"initial_state": 0.37, "screening": 0.53}, "alignment_and_images_included_in_r²SCAN_eV": 0.22, "reference_sites_in_r²SCAN": [{"neighbours": "4 Ga at 2.05 to 2.06 Å", "Bader_charge_e": -1.36}]}, {"line": "Ga 2p", "atom": "Ga4", "which": "the Ga whose bonds the defect changes most, or one of several such, which is on or near a site of its own, 2.1 Å from the nearest part of the defect", "neighbours_in_r²SCAN": "1 N at 2.06 Å and 3 P at 2.35 to 2.40 Å", "Bader_charge_in_r²SCAN_e": 0.97, "against": "the line of Ga in the perfect crystal", "shift_eV": {"r²SCAN": 0.54, "HSE06": 0.56, "PBEsol": 0.49}, "agreement_between_methods": "The three methods agree on the sign. They span 0.07 eV, or 13% of their mean size.", "parts_in_r²SCAN_eV": {"initial_state": 0.38, "screening": 0.16}, "alignment_and_images_included_in_r²SCAN_eV": 0.18, "reference_sites_in_r²SCAN": [{"neighbours": "4 P at 2.36 Å", "Bader_charge_e": 0.8}]}, {"line": "P 2p", "atom": "P8", "which": "of the P at and around the defect, the one with the largest initial-state shift, which is on or near a site of its own, 3.4 Å from the nearest part of the defect", "neighbours_in_r²SCAN": "4 Ga at 2.29 to 2.40 Å", "Bader_charge_in_r²SCAN_e": -0.79, "against": "the line of P in the perfect crystal", "shift_eV": {"r²SCAN": 0.5, "HSE06": 0.51, "PBEsol": 0.46}, "agreement_between_methods": "The three methods agree on the sign. They span 0.05 eV, or 10% of their mean size.", "parts_in_r²SCAN_eV": {"initial_state": 0.51, "screening": -0.01}, "alignment_and_images_included_in_r²SCAN_eV": 0.17, "reference_sites_in_r²SCAN": [{"neighbours": "4 Ga at 2.36 Å", "Bader_charge_e": -0.8}]}], "structure_in_r²SCAN": {"shape": "One N lies 0.41 Å from a 4-fold site of P, with 1 H at 1.03 Å and 3 Ga at 2.06 Å. One H lies between the sites, with 1 N at 1.03 Å and 4 Ga at 2.37 to 2.49 Å. Those two atoms are 1.03 Å apart.", "largest_force_eV_per_Å": 0.02, "triplet_above_the_closed_shell_at_this_structure_and_k_point_eV": 1.55, "references": {"N_P(0)": "One N lies on a 4-fold site of P, with 4 Ga at 2.05 to 2.06 Å."}, "primitive_cell_Å": ["2.7260 -2.7260 0.0000", "-2.7260 0.0000 -2.7260", "2.7260 2.7260 0.0000"], "supercell_matrix": [[-3, -6, -3], [-3, 0, 3], [-3, 0, -3]], "nearest_image_Å": 16.4}, "run_times": ["r²SCAN relaxation in VASP, with core levels and a triplet's single point, 2 runs (216 to 217 atoms): 1,412 to 1,886 s each on 16 vCPUs (AMD EPYC, Intel Xeon).", "r²SCAN relaxation of the perfect cell in VASP, with core levels (216 atoms): 505 s on 16 vCPUs (AMD EPYC).", "r²SCAN single point in VASP, and its Bader charges in critic2, 3 runs (216 to 217 atoms): 823 to 1,510 s each on 16 vCPUs (AMD EPYC).", "r²SCAN single points without a core hole and with each, in VASP, from a semilocal warm-up, 5 runs (216 to 217 atoms): 912 to 1,939 s each on 16 vCPUs (AMD EPYC, Intel Xeon).", "HSE06 single point without a core hole, in VASP, from a semilocal warm-up, 5 runs (216 to 217 atoms): 1,713 to 2,144 s each on 16 vCPUs (AMD EPYC, Intel Xeon).", "HSE06 single point with a core hole, in VASP, from a semilocal warm-up, 6 runs (216 to 217 atoms): 1,244 to 2,580 s each on 16 vCPUs (AMD EPYC, Intel Xeon).", "PBEsol single points without a core hole and with each, in VASP, from a semilocal warm-up, 5 runs (216 to 217 atoms): 366 to 868 s each on 16 vCPUs (AMD EPYC).", "PBEsol single point without a core hole, in VASP, from a semilocal warm-up (216 atoms): 176 s on 16 vCPUs (Intel Xeon)."]}